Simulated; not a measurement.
{"formula": "NbCoRhIr", "space_group": "Pmmm", "property": "orbital make-up of the electronic states", "method": {"name": "r²SCAN, with Löwdin's projections of the states", "program": "our DFT code", "known_error": "In our tests on 61 crystals, our DFT code and VASP agreed within 0.05 eV on a centre and 1 point on a share nine times in ten, but another choice of orbitals often changes a share by 10 to 60% of itself, and typically moves a centre by 0.1 eV, or by 0.3 for an early metal's d and 0.7 for a metal's p."}, "notes": ["Our DFT code projects the states on free atoms' orbitals, made orthogonal by Löwdin's method, and our own script averages over energy, so counts and shares are approximate.", "A shell's centre is the mean energy of the middle 80% of its filled states, over all its element's atoms, and its marks are the means around their 10% and 90% points. Its count includes its share of the bonds, so a formally empty shell has one too.", "Energies are from the Fermi level, and states are counted down to −12 eV, or −17 for Nb 4d. A shell may have gaps between its marks, so its centre is a mean and needn't be a level. Weight in a distant band can pull a mark far out, and the centre too.", "Densities of states are of both spins, and are converged to about 5%, except beside narrow peaks and in dips. Those at the Fermi level are averaged over about 0.1 eV, so beside a steep edge they take in its tail.", "The rest of the states lies in shells that aren't named, such as most elements' outer s, or in no orbital, as between the atoms. Most metals' empty p shells aren't projected on, so their neighbours' counts and shares take in part of that weight.", "These states are calculated without spin–orbit coupling, which would split Ir 5d.", "The remaining notes are on the crystal's structure and ground state.", "r²SCAN puts the magnetic metals Cr, Fe and Co too low in energy beside many of their compounds, so one that has been made can seem unstable, most of all where that element is among its competing phases.", "r²SCAN can give a metal moments that are too large, or that the real one lacks, and can choose the wrong order."], "values": {"filled_shells": {"Nb 4d": {"electrons_per_atom": 4.2, "centre_eV": -3.49, "lower_mark_eV": -5.8, "upper_mark_eV": -0.9}, "Co 3d": {"electrons_per_atom": 7.7, "centre_eV": -2.35, "lower_mark_eV": -4.6, "upper_mark_eV": -0.7}, "Rh 4d": {"electrons_per_atom": 8.2, "centre_eV": -3.19, "lower_mark_eV": -5.4, "upper_mark_eV": -1.1}, "Ir 5d": {"electrons_per_atom": 7.9, "centre_eV": -3.43, "lower_mark_eV": -5.5, "upper_mark_eV": -1.1}}, "states_at_the_fermi_level_per_eV_per_atom": 0.52, "mean_states_per_eV_per_atom_in_ranges_from_the_fermi_level": {"−1.5 to 0 eV": 1.0, "−0.3 to 0 eV": 0.55, "0 to 0.3 eV": 0.44, "0 to 1.5 eV": 0.72}, "shares_at_the_fermi_level_percent": {"Co 3d": 31, "Nb 4d": 21, "Ir 5d": 20, "Rh 4d": 19, "the rest": 10}, "states_at_the_fermi_level_per_eV_per_atom_of_its_element": {"Nb 4d": 0.42, "Co 3d": 0.64, "Rh 4d": 0.38, "Ir 5d": 0.41}}, "structure": {"cell": {"a": 3.721, "b": 3.905, "c": 3.855}, "sites": [["Nb", "1a", 0, 0, 0], ["Co", "1g", 0, 0.5, 0.5], ["Rh", "1d", 0.5, 0, 0.5], ["Ir", "1f", 0.5, 0.5, 0]], "relaxed_in": "r²SCAN", "starting_structure": "a calculated one from the Alexandria database"}, "ground_state": {"method": "r²SCAN", "program": "our DFT code", "energy_above_hull_meV_per_atom": 22, "magnetic_order": "antiferromagnetic"}, "notes_on_the_results": {"notes": ["Within 1.5 eV of the Fermi level the density of states, per eV and atom and averaged over about 0.1 eV, is highest (1.65) at the upper end of that range. Within 1.5 eV of the Fermi level it is lowest (0.40) at +0.30 eV."]}, "run_times": {"this_property": ["Our DFT code, r²SCAN single point with density of states (8 atoms, 490 k-points, 2,592-point k-mesh for the density of states, spin-polarised): 71 s on 16 vCPUs (AMD EPYC)."]}}